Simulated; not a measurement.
{"formula": "YHf2N3", "space_group": "P-3m1", "property": "phonon-limited electrical resistivity", "method": {"name": "Harmonic phonons and their coupling to the electrons by linear response in PBEsol, with spin–orbit coupling, and then the Boltzmann equation, whose result our own script scales to the converged plasma energy", "program": "dft", "known_error": "In our tests on 16 heavy metals it gave 0.6 to 1.3 times the measured resistivities, and typically 0.85 times."}, "notes": ["The mesh of phonons stands for a supercell 14 Å wide. The electrons' smearing of 0.4 eV, with which the phonons were calculated, can hide a weak charge-density wave. For the sums over the Fermi surface, the phonons and their coupling were interpolated onto a much denser mesh.", "The resistivity that is given without an axis is the inverse of the conductivity's mean over directions, the mean free path is a mean too, and the plasma energy a root mean square.", "In our tests on 19 superconductors, which were without spin–orbit coupling, λ in PBEsol missed the value inferred from experiment by a factor of 1.4 on average.", "It's in PBEsol since we don't run r²SCAN's linear response with spin–orbit coupling."], "caution": "Some of these results are doubtful; see the notes after them.", "values": {"resistivity_300K_microohm_cm": 13, "resistivity_by_axis_300K_microohm_cm": {"a": 13, "c": 13}, "resistivity_rise_300K_percent_per_K": 0.44, "resistivity_77K_microohm_cm": 1.3, "resistivity_of_8nm_wire_along_best_of_three_axes_300K_microohm_cm": 25, "current_weighted_mean_free_path_300K_nm": 8.2, "drude_lifetime_300K_fs": 8.1, "electronic_thermal_conductivity_by_wiedemann_franz_300K_W_per_m_K": 57, "plasma_energy_eV": 6.8, "plasma_energy_by_axis_eV": {"a": 6.9, "c": 6.8}, "root_mean_square_fermi_speed_1e6_m_per_s": 0.93, "states_of_both_spins_at_fermi_level_per_eV_per_atom": 0.25, "electron_phonon_coupling_lambda": 0.53, "transport_electron_phonon_coupling": 0.63, "phonon_energy_below_which_half_of_the_transport_coupling_lies_meV": 25, "phonon_energy_below_which_half_of_the_resistivity_at_77K_lies_meV": 18}, "structure": {"cell": {"a": 3.262, "c": 8.09}, "sites": [["Y", "1a", 0, 0, 0], ["Hf", "2d", "1/3", "2/3", 0.3379], ["N", "1b", 0, 0, 0.5], ["N", "2d", "1/3", "2/3", 0.8121]], "relaxed_in": "r²SCAN", "starting_structure": "a calculated one from the Open Quantum Materials Database"}, "ground_state": {"method": "r²SCAN", "program": "dft", "energy_above_hull_meV_per_atom": 16, "magnetic_order": "none"}, "notes_on_the_results": {"notes": ["The values aren't for the structure given, but for the one to which it relaxes again in PBEsol without spin–orbit coupling, where its volume is 1.9% smaller.", "In μΩ cm, the resistivity is 1207 times the transport coupling, λ_tr, over the square of the plasma energy in eV, times 0.83 for how fully 300 K excites the phonons, and times 0.96 for the rest: the current favours the states that scatter least, and the bands change within kT of the Fermi level. The rise with temperature and the value at 77 K are by Ziman's formula, which at 77 K lay 10 to 80% above the full Boltzmann equation in our tests.", "The wire is a square one along a, the best of three directions at right angles, whose walls scatter every electron diffusely. Wires in other directions may differ: in our two tests on cubic metals, they gave up to 7% more in NiAl, and about twice as much in ReO₃.", "The mean free path isn't scaled to the converged plasma energy, and its convergence with the mesh for the Fermi surface wasn't checked. With an eighth of the points on the mesh for the Fermi surface, the resistivity comes out 1% lower, and the wire's differs by under 1%. The full mesh's density of states is within 3% of the converged one. The phonons' own mesh wasn't refined. At q = (0, 0, 0.5) and q = (0.5, 0, 0.5) in the reciprocal axes of the cell that is given, where a distortion would double the primitive cell, the phonons are merely interpolated, so an instability there could be missed."]}, "run_times": {"this_property": ["PBEsol single point, 2 runs (6 atoms): 3 s (144 k-points) and 6 s (1,125 k-points) on 4 vCPUs.", "PBEsol relaxation (6 atoms, 576 k-points, 6 steps): 11 s on 4 vCPUs (Intel Xeon 6975P-C).", "PBEsol+SOC DFPT electron–phonon coupling with its ground state, Boltzmann resistivity and Eliashberg equations (6 atoms, 288 k-points, 36-point q-mesh, 7,776-point fine k- and q-mesh): 2.6 h on 60 vCPUs (Intel Xeon).", "Together these used 156 vCPU-hours."]}}